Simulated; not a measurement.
{"formula": "BaCa2V2O8", "space_group": "R-3", "property": "band gap under pressure", "method": {"name": "r²SCAN, from cells of slightly less and more volume with the shape and atoms relaxed, at 0 K", "program": "dft", "known_error": "In our tests of r²SCAN on nine mostly stiff crystals without moments, the gap's dE/d ln V was on average 1.0 eV from the measured one and its dE/dP 7 meV per GPa, though a soft crystal's error per GPa can be many times that."}, "notes": ["The remaining notes are on the crystal's structure and ground state.", "In our tests on thirteen oxides of pentavalent V, the gap in r²SCAN was from 13% narrower than the measured one to 30% wider, and more often wider."], "caution": "Some of these results are doubtful; see the notes after them.", "values": {"gap_slope_with_pressure_meV_per_GPa": 8.1, "gap_slope_with_log_volume_eV": -0.72, "least_direct_gap_slope_with_log_volume_eV": -0.86, "hydrostatic_bulk_modulus_GPa": 88.7}, "structure": {"cell": {"a": 5.562, "c": 19.838}, "sites": [["Ba", "3a", 0, 0, 0], ["Ca", "6c", 0, 0, 0.199], ["V", "6c", 0, 0, 0.4115], ["O", "6c", 0, 0, 0.3264], ["O", "18f", 0.0096, 0.4191, 0.2269]], "relaxed_in": "r²SCAN", "starting_structure": "a calculated one from the Open Quantum Materials Database"}, "ground_state": {"method": "r²SCAN", "program": "dft", "energy_above_hull_meV_per_atom": 0, "band_gap_eV": 4.15, "magnetic_order": "none"}, "notes_on_the_results": {"notes": ["With 2% less and more volume (steps of 0.02 in ln V), and the shape and atoms relaxed, the pressure changes by +1.87 and −1.68 GPa, which is a bulk modulus of 88.7 GPa. Each 1% of volume changes a by 0.33% and c by 0.35%.", "The r²SCAN gap changes by +15 meV when squeezed and by −14 meV when stretched, so dE/d ln V is −0.72 eV and dE/dP is 8.1 meV per GPa.", "The least direct gap changes by +18 meV when squeezed and by −17 meV when stretched, so its dE/d ln V is −0.86 eV and its dE/dP is 9.7 meV per GPa.", "A slope of under 1 eV in the volume is within the method's error, so even its sign is unsure."]}, "run_times": {"this_property": ["r²SCAN relaxation in a fixed cell, 7 runs (13 atoms, 245 k-points): from 9 s (2 steps) to 15 s (6 steps) on 16 vCPUs (AMD EPYC), summing to 84 s.", "r²SCAN single point with band energies, 3 runs (13 atoms, 4×4×4 k-mesh, bands at 28 k-points): 9 to 12 s each on 4 vCPUs (AMD EPYC), summing to 30 s.", "Together these used 24 vCPU-minutes."]}}